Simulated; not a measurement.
{"formula": "La2MnAgAs2O2", "space_group": "P-4m2", "property": "surface energy and work function", "of": {"face": "(0 0 1)", "terminations": ["As, with MnAg at 1.58 Å beneath it as cut", "La, with 2 O at 1.19 Å beneath it as cut"]}, "method": {"name": "r²SCAN on a slab", "program": "dft", "known_error": "In our r²SCAN tests on four faces of Fe and Ni, work functions were 0.25 to 1.0 eV too low, and Fe's mean surface energy matched measurement; other magnets' are untested."}, "notes": ["The slab was started in the crystal's magnetic order, and no other was tried at the face.", "The surface stress is rough: in our test on one face of a metal, it went from 0.8 to 1.9 N/m with the mesh and the thickness.", "The moments are sizes, for each element's outermost atoms, however deep those lie. Each is within a sphere whose radius is about 0.4 of its atom's shortest bond, so a change in that bond at the face changes the value by that alone.", "The cut breaks 23.3 La–As (3.43 Å) bonds per nm², for the two new faces together.", "The slab's two sides differ, so its energy and stress are their means, and any pair of numbers is in the order of the terminations.", "The slab is bare and stoichiometric. A learned potential (PET-OMat) chose its cut and starting positions, from which r²SCAN relaxed it, with its middle held. A reconstruction may have been missed, and no other thickness was tried.", "The remaining notes are on the crystal's structure and ground state.", "r²SCAN can give a metal moments that are too large, or that the real one lacks, and can choose the wrong order."], "values": {"mean_surface_energy_J_per_m2": 1.14, "work_function_eV": [5.17, 3.04], "mean_tensile_surface_stress_averaged_over_directions_N_per_m": -1.2, "outer_atoms_move_out_from_slab_middle_A": [{"As": -0.23}, {"La": -0.28}], "moment_within_spheres_of_topmost_atoms_μB": [{"Mn": 3.7}, {"Mn": 4.14}], "their_moment_within_spheres_in_the_crystal_μB": [{"Mn": 4.02}, {"Mn": 4.02}]}, "structure": {"cell": {"a": 4.142, "c": 9.135}, "sites": [["La", "2g", 0, 0.5, 0.3696], ["Mn", "1a", 0, 0, 0], ["Ag", "1b", 0.5, 0.5, 0], ["As", "2g", 0, 0.5, 0.8268], ["O", "1c", 0.5, 0.5, 0.5], ["O", "1d", 0, 0, 0.5]], "relaxed_in": "r²SCAN", "starting_structure": "a calculated one from the Open Quantum Materials Database", "slab": {"atoms": 16, "thickness_A": 18.3, "surface_cell": {"a": 4.14, "b": 4.14, "gamma": 90.0}}}, "ground_state": {"method": "r²SCAN", "program": "dft", "energy_above_hull_meV_per_atom": 36, "magnetic_order": "ferromagnetic"}, "run_times": {"this_property": ["The learned potential PET-OMat, first guess at the structure, which DFT may not use (8 atoms): 9 s on 4 vCPUs (AMD EPYC).", "The learned potential PET-OMat, screening and relaxations of candidate slabs, 3 runs (at most 96 atoms): from 30 s (1 face) to 2.8 min (12 faces) on 16 vCPUs (AMD EPYC), summing to 4.6 min.", "r²SCAN relaxation in a fixed cell, 3 runs (spin-polarised, cell with vacuum): from 72 s (16 atoms, 81 k-points, 5 steps) to 98 s (24 atoms, 36 k-points, 7 steps) on 16 vCPUs (AMD EPYC), summing to 4.4 min.", "r²SCAN single point, 6 runs (spin-polarised): from 21 s (8 atoms, 1,568 k-points) to 3.0 min (16 atoms, 196 k-points, cell with vacuum) on 16 vCPUs (AMD EPYC), summing to 8.8 min.", "Together these used 4.7 vCPU-hours.", "These runs were for 3 cuts of its faces together."]}}